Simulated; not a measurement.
{"formula": "LiSrGaF6", "space_group": "P-31c", "property": "refractive index and optical absorption", "method": {"name": "r²SCAN by independent particles, moved to HSE06's gap, without excitons, local fields, phonons or spin–orbit coupling", "program": "dft", "known_error": "In our tests on 54 crystals with direct gaps over 1.2 eV, it missed the refractive index measured below the gap by 3% on average, while Abbe numbers were about a quarter too high, and absorption near the edge was often only half the measured."}, "notes": ["The onsets rest on HSE06's gap, which is too narrow in such halides, and leave out excitons, which lower a real edge and so take back part of that error. In our tests on five, that gap lay from 1.5 eV under the measured edge of absorption to 0.3 above it.", "The remaining notes are on the crystal's structure and ground state.", "The gap of a halide in r²SCAN is typically 25 to 35% too narrow, by our tests."], "values": {"refractive_index_at_long_wavelengths": 1.42, "electronic_permittivity": 2.01, "refractive_index_at_589_nm": 1.42, "refractive_index_at_589_nm_by_polarisation": {"across c": 1.42, "along c": 1.43}, "birefringence_at_long_wavelengths": 0.003, "birefringence_at_589_nm": 0.003, "abbe_number": 110, "onset_of_direct_absorption_at_1_per_μm_eV": 9.11, "onset_above_band_gap_eV": 0.16, "onset_of_direct_absorption_at_10_per_μm_eV": 9.53, "direct_absorption_at_589_nm_per_μm": 0, "efficiency_of_an_ideal_solar_cell_0.5_μm_thick_by_direct_absorption_percent": 0.0}, "structure": {"cell": {"a": 5.137, "c": 10.405}, "sites": [["Li", "2c", "1/3", "2/3", 0.25], ["Sr", "2b", 0, 0, 0], ["Ga", "2d", "2/3", "1/3", 0.25], ["F", "12i", 0.0176, 0.3786, 0.6462]], "relaxed_in": "r²SCAN", "starting_structure": "a calculated one from the Materials Project"}, "ground_state": {"method": "r²SCAN", "program": "dft", "energy_above_hull_meV_per_atom": 0, "magnetic_order": "none"}, "notes_on_the_results": {"notes": ["Every transition is moved up by 1.46 eV, which makes the least direct gap 9.00 eV, as in HSE06. The band gap in HSE06 is 8.95 eV, and without phonons nothing is absorbed between the two.", "The transition across r²SCAN's least direct gap, at Γ, is forbidden or nearly so: its Kane energy 2|p|²/m is under 0.01 eV. The first transition at that point whose mean Kane energy is 1 eV or more lies 0.09 eV higher.", "Some polarisation reaches 1 per μm at 9.09 eV, and at 9.21 eV all of them do, a spread of 0.12 eV. By axis, it is first reached at 9.09 eV across c and 9.21 eV along c.", "Up to 16 eV, the mean ε₂, smoothed by 0.1 eV, has peaks of 1.2 at 11.3 eV, 2.3 at 13.3 eV and 1.9 at 14.7 eV."]}, "run_times": {"this_property": ["HSE06 single point (18 atoms, 32 k-points): 8 s on 16 vCPUs (AMD EPYC).", "r²SCAN single point with independent-particle optics (18 atoms, 75 k-points, 141 bands, k·p interpolation between the k-points): 95 s on 4 vCPUs (Intel Xeon).", "r²SCAN single point with independent-particle optics (18 atoms, 75 k-points, 1 k-point for the optics, 53 empty bands): 11 s on 4 vCPUs (AMD EPYC).", "Together these used 9.2 vCPU-minutes."]}}